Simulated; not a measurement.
{"formula": "Pa(SO4)2Br", "space_group": "P-3m1", "property": "band gap", "method": {"name": "HSE06, without phonons or spin–orbit coupling, but for the values that name the coupling", "program": "dft", "known_error": "In our three tests on gaps that end in an empty f level, HSE06 without spin–orbit coupling lay 0 to 1.1 eV above the measured optical gap."}, "notes": ["The change that spin–orbit coupling makes to the gap is from HSE06 made self-consistent with it.", "The remaining notes are on the crystal's structure and ground state.", "Few compounds of Pa have been made, so a missing competing phase is likelier than usual."], "structure": {"cell": {"a": 6.026, "c": 5.859}, "sites": [["Pa", "1a", 0, 0, 0], ["S", "2d", "1/3", "2/3", 0.2341], ["Br", "1b", 0, 0, 0.5], ["O", "2d", "1/3", "2/3", 0.4764], ["O", "6i", 0.2017, 0.7983, 0.1336]], "relaxed_in": "r²SCAN", "starting_structure": "a calculated one from the Alexandria database"}, "values": {"band_gap_eV": 2.59, "gap_type": "indirect", "valence_top_at": "L", "conduction_bottom_at": "A", "least_direct_gap_eV": 2.64, "least_direct_gap_at": "L", "band_gap_with_spin_orbit_eV": 2.34, "gap_type_with_spin_orbit": "direct, or nearly so", "least_direct_gap_with_spin_orbit_eV": 2.34}, "ground_state": {"method": "r²SCAN", "program": "dft", "energy_above_hull_meV_per_atom": 0, "band_gap_eV": 1.69, "band_gap_with_spin_orbit_eV": 1.45, "magnetic_order": "none"}, "run_times": {"this_property": ["HSE06 single point with band energies, 2 runs (12 atoms): 19 s (3×3×3 k-mesh, bands at 2 k-points) and 63 s (4×4×4 k-mesh, bands at 4 k-points) on 16 vCPUs (Intel Xeon).", "HSE06+SOC single point with band energies (12 atoms, 3×3×3 k-mesh, bands at 2 k-points): 2.6 min on 16 vCPUs (Intel Xeon).", "Together these used 64 vCPU-minutes."]}}